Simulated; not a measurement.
{"conductor": "Ir (fcc)", "space_group": "Fm-3m (225)", "shape": "a free-standing (111) film", "atoms_in_the_bare_cut's_repeat": "Ir3", "cover_on_the_upper_face": "O", "nominal_thickness_nm_at_r²SCAN's_lattice": 0.67, "series": ["The (111) films of Ir (fcc), with O on the upper face", "Covers on the 0.67 nm (111) film of Ir (fcc)"], "about": "The ballistic conductance counts the channels that are open along the current, with the atoms at rest. It's the most that this perfect periodic structure could pass, with ideal contacts, and isn't a resistivity: a real line conducts far less once it's longer than a mean free path, and roughness can scatter its surface's states most.", "method": "Plane-wave PAW DFT in VASP, in r²SCAN, PBEsol, RPBE and PBEsol+SOC, at 450 eV, with the datasets O and Ir, about 13 Å of vacuum and no dipole correction. The structure is r²SCAN's, and in PBEsol and RPBE it's scaled evenly to that method's own bulk volume, without being relaxed again. PBEsol+SOC adds spin–orbit coupling to PBEsol's converged potential, without further self-consistency. The self-consistent run, which gives the work function, has a Gaussian smearing of 0.06 eV, and k-points that span 60 Å or more. In its fixed potential we took the bands and their slopes at 1530 k-points in r²SCAN, on a mesh that is 3 times as fine near the Fermi level. Our own script then continued each level linearly across its cell of that mesh, found the chemical potential at 300 K, and averaged the number of open channels over the electrons' energies. The bulk's values are calculated likewise, along the same direction. The nominal thickness is that of a layer that holds the conductor's atoms at the bulk's mean volume for an atom. The adsorption energy is over the bare film and half of a molecule of O2, at 0 K and with no zero-point energy, so a negative one binds. 1 fΩ m² is 10⁻¹⁵ Ω m², and one quantum is 77.5 µS.", "structure_found_by": "It's a flat cut through the crystal. It keeps r²SCAN's bulk lattice along its plane, in the shortest repeat. PBEsol relaxed all its atoms, both as cut and from a shaken start with no symmetry. The shaken one ended no lower, to within 4 meV, so r²SCAN then relaxed the other. Longer repeats and other packings weren't searched, so it needn't be the lowest form, and a real film might reconstruct or break up. One O atom in each 2 of those repeats was then set on the upper face at 6 places in turn, and the whole film was shaken and relaxed in PBEsol. Those ended up to 0.91 eV apart, and r²SCAN relaxed the lowest, in any symmetry that it nearly had and that cost it no energy. It did the same for the next that was over 0.02 eV higher, and this is the lower of the two. Other coverages, other orders and starts beneath the face weren't tried. The cover has one atom in every 2 repeats of the bare film, or 7.8 per nm². It's perfectly ordered, so it changes the bands but scatters nothing. Its atoms lie 2.7 Å apart, in rows that are 4.7 Å apart and run at 60° to [10-1] and 30° to [1-21]. r²SCAN's relaxation has 0.1 eV of smearing, and k-points that span 40 Å or more. With those it also tried a start with parallel moments and one with mixed signs. The cell is 0.004 eV lower with moments, so it was relaxed again with them, and the other methods start from those. Each method's final run also started from larger moments, whose state is taken, with no further relaxation, if it's over 3 meV lower. Another magnetic order may be lower still.", "tests": "Our sums gave free electrons' exact conductance within 1% in one, two and three dimensions, but they can miscount at a node or a small gap, usually upwards, unless the mesh there is very fine. Several metals' bulk conductances are within about 1% of those that a second code, our DFT code, gave by another method, and CoSi's and CuAl2's within 3%. A finer mesh moved most tested bulks' by at most about 1%. In seven films, of Cu, Ru, Mo, NiAl, MoP, CoSi and NbAs, a cutoff of 600 eV, 5 Å more vacuum, denser k-points or a finer mesh for the bands moved r²SCAN's conductance by at most 1.1%, its excess energy by 0.4% and its work function by 0.03 eV (0.7%). ", "lab_check": "The conductance hasn't been checked against measurements. The work functions missed our check, on 24 clean faces of ten elements, in films of 1.5 nm or more, against Derry, Kern and Worth's recommended values (as arXiv:1902.07811 quotes them). On average r²SCAN's were 0.28 eV (5.9%) off, PBEsol's 0.20 eV (4.2%) and RPBE's 0.41 eV (8.7%), mostly too low, where our mark was 5%. Their changes between faces were 38 to 43% off, against a mark of 35%, though about 89% had the right sign.", "doubts": ["Some of these results are doubtful; see the notes after them."], "results": {"r²SCAN": {"ballistic_conductance_along": {"[10-1]": {"in_quanta_of_2e2_over_h_per_nm_of_width": 12.9, "per_area_of_the_cross_section_per_fOhm_m2": 1.5, "the_bulk's_per_fOhm_m2": 2.01, "over_the_bulk's": 0.747, "over_the_bare_film's": 0.698, "quanta_with_the_chemical_potential_shifted_by_eV": {"-0.2": 12.9, "-0.1": 13.1, "+0.1": 12.3, "+0.2": 12.2}, "percent_in_the_up_spin": 54, "conductivity_over_the_bulk's_if_all_states_had_one_lifetime": 0.454}, "[1-21]": {"in_quanta_of_2e2_over_h_per_nm_of_width": 13.3, "per_area_of_the_cross_section_per_fOhm_m2": 1.55, "the_bulk's_per_fOhm_m2": 1.99, "over_the_bulk's": 0.779, "over_the_bare_film's": 0.743, "quanta_with_the_chemical_potential_shifted_by_eV": {"-0.2": 13.2, "-0.1": 13.4, "+0.1": 12.6, "+0.2": 12.7}, "percent_in_the_up_spin": 54, "conductivity_over_the_bulk's_if_all_states_had_one_lifetime": 0.479}}, "density_of_states_at_the_chemical_potential_per_eV_and_atom_of_the_conductor": 1.29, "the_bulk's_density_of_states": 0.876, "mean_of_the_two_faces'_work_functions_eV": 5.89, "adsorption_energy_eV_per_atom": -1.62, "moments_in_the_atoms'_spheres_muB": {"least": 0.02, "most": 0.24, "sum": 0.72}}, "PBEsol": {"lengths_scaled_by": 0.9951, "ballistic_conductance_along": {"[10-1]": {"in_quanta_of_2e2_over_h_per_nm_of_width": 13.9, "per_area_of_the_cross_section_per_fOhm_m2": 1.62, "the_bulk's_per_fOhm_m2": 2.04, "over_the_bulk's": 0.794, "over_the_bare_film's": 0.742, "quanta_with_the_chemical_potential_shifted_by_eV": {"-0.2": 12.6, "-0.1": 13.1, "+0.1": 13.8, "+0.2": 11.5}, "conductivity_over_the_bulk's_if_all_states_had_one_lifetime": 0.478}, "[1-21]": {"in_quanta_of_2e2_over_h_per_nm_of_width": 13.8, "per_area_of_the_cross_section_per_fOhm_m2": 1.61, "the_bulk's_per_fOhm_m2": 2.02, "over_the_bulk's": 0.796, "over_the_bare_film's": 0.759, "quanta_with_the_chemical_potential_shifted_by_eV": {"-0.2": 13.0, "-0.1": 13.1, "+0.1": 14.2, "+0.2": 12.1}, "conductivity_over_the_bulk's_if_all_states_had_one_lifetime": 0.497}}, "density_of_states_at_the_chemical_potential_per_eV_and_atom_of_the_conductor": 1.35, "the_bulk's_density_of_states": 0.895, "mean_of_the_two_faces'_work_functions_eV": 5.84, "adsorption_energy_eV_per_atom": -1.76, "moments_in_the_atoms'_spheres_muB": "none"}, "RPBE": {"lengths_scaled_by": 1.0091, "ballistic_conductance_along": {"[10-1]": {"in_quanta_of_2e2_over_h_per_nm_of_width": 13.6, "per_area_of_the_cross_section_per_fOhm_m2": 1.57, "the_bulk's_per_fOhm_m2": 1.99, "over_the_bulk's": 0.788, "over_the_bare_film's": 0.74, "quanta_with_the_chemical_potential_shifted_by_eV": {"-0.2": 12.6, "-0.1": 12.9, "+0.1": 13.3, "+0.2": 11.3}, "conductivity_over_the_bulk's_if_all_states_had_one_lifetime": 0.471}, "[1-21]": {"in_quanta_of_2e2_over_h_per_nm_of_width": 13.6, "per_area_of_the_cross_section_per_fOhm_m2": 1.56, "the_bulk's_per_fOhm_m2": 1.98, "over_the_bulk's": 0.792, "over_the_bare_film's": 0.76, "quanta_with_the_chemical_potential_shifted_by_eV": {"-0.2": 13.1, "-0.1": 12.9, "+0.1": 13.8, "+0.2": 11.9}, "conductivity_over_the_bulk's_if_all_states_had_one_lifetime": 0.492}}, "density_of_states_at_the_chemical_potential_per_eV_and_atom_of_the_conductor": 1.48, "the_bulk's_density_of_states": 0.967, "mean_of_the_two_faces'_work_functions_eV": 5.63, "adsorption_energy_eV_per_atom": -1.26, "moments_in_the_atoms'_spheres_muB": "none"}, "PBEsol+SOC": {"lengths_scaled_by": 0.9951, "ballistic_conductance_along": {"[10-1]": {"in_quanta_of_2e2_over_h_per_nm_of_width": 12.0, "per_area_of_the_cross_section_per_fOhm_m2": 1.4, "the_bulk's_per_fOhm_m2": 1.94, "over_the_bulk's": 0.722, "over_the_bare_film's": 0.694, "quanta_with_the_chemical_potential_shifted_by_eV": {"-0.2": 11.8, "-0.1": 11.9, "+0.1": 11.6, "+0.2": 10.4}, "conductivity_over_the_bulk's_if_all_states_had_one_lifetime": 0.363}, "[1-21]": {"in_quanta_of_2e2_over_h_per_nm_of_width": 12.4, "per_area_of_the_cross_section_per_fOhm_m2": 1.45, "the_bulk's_per_fOhm_m2": 1.92, "over_the_bulk's": 0.755, "over_the_bare_film's": 0.735, "quanta_with_the_chemical_potential_shifted_by_eV": {"-0.2": 12.5, "-0.1": 12.4, "+0.1": 12.4, "+0.2": 11.6}, "conductivity_over_the_bulk's_if_all_states_had_one_lifetime": 0.413}}, "density_of_states_at_the_chemical_potential_per_eV_and_atom_of_the_conductor": 1.36, "the_bulk's_density_of_states": 0.91}}, "agreement_on_the_conductance_per_area": {"[10-1]": {"range_across_methods_as_percent_of_their_mean": 15, "it_is": "below the bulk's in every method"}, "[1-21]": {"range_across_methods_as_percent_of_their_mean": 11, "it_is": "below the bulk's in every method"}}, "inside_the_film": {"about": "In r²SCAN. The shares of the conductance along [10-1] weigh each state by its projections on the atoms' spheres, which favour d orbitals.", "layers": 3, "spacings_of_the_top_layers_in_the_bulk_and_here_A": [[2.224, 2.242], [2.224, 2.168]], "the_cover": {"atoms_per_nm2": 7.8, "height_over_the_conductor's_highest_atom_A": 1.25, "bonds_within_1.25_times_its_shortest_A": {"Ir": [2.03, 2.05, 2.05]}, "percent_of_the_conductance": 2.2}, "percent_of_the_conductance_by_layer_from_the_top": [["Ir2", 29.5], ["Ir2", 32.6], ["Ir2", 35.7]]}, "structure_in_r²SCAN": {"repeat_A": [[4.086, 2.3591, 0.0], [-1.362, 2.3591, 0.0]], "currents'_directions": {"[10-1]": [1.0, 0.0, 0.0], "[1-21]": [0.0, -1.0, 0.0]}, "atoms_A": [["Ir", 2.764, 1.675, 7.499], ["Ir", 1.388, 0.88, 9.721], ["Ir", 0.007, 0.083, 11.881], ["Ir", 4.129, 4.035, 7.517], ["Ir", 2.756, 3.243, 9.632], ["Ir", 1.318, 2.413, 11.956], ["O", 2.768, 1.677, 13.208]], "their_moments_muB": [0.11, 0.08, 0.1, 0.21, 0.14, 0.03, 0.02]}, "notes_on_the_results": {"doubts": ["It has moments in r²SCAN, unlike the bulk in these runs. r²SCAN tends to overestimate a metal's moments, so they may be too large or spurious.", "The methods differ by over half on the largest moment, which is part of their spread."]}, "run_times": ["r²SCAN relaxation of a bulk crystal, in VASP, 2 runs (1 atoms): 13 to 29 s each on 16 vCPUs (AMD EPYC).", "r²SCAN bands of a bulk crystal, in VASP (1 atoms): 200 s on 16 vCPUs (AMD EPYC).", "PBEsol relaxation of a bulk crystal, in VASP, 2 runs (1 atoms): 6 to 26 s each on 16 vCPUs (AMD EPYC).", "PBEsol bands of a bulk crystal, in VASP (1 atoms): 95 s on 16 vCPUs (AMD EPYC).", "RPBE relaxation of a bulk crystal, in VASP, 2 runs (1 atoms): 7 to 15 s each on 16 vCPUs (AMD EPYC).", "RPBE bands of a bulk crystal, in VASP (1 atoms): 379 s on 16 vCPUs (AMD EPYC).", "PBEsol bands with spin–orbit coupling of a bulk crystal, in VASP (1 atoms): 740 s on 16 vCPUs (AMD EPYC).", "PBEsol relaxation of a film, in VASP, 10 runs (3 to 7 atoms): 27 to 514 s each on 16 vCPUs (AMD EPYC, Intel Xeon).", "r²SCAN relaxation of a film, in VASP, 4 runs (3 to 7 atoms): 61 to 582 s each on 16 vCPUs (AMD EPYC, Intel Xeon).", "r²SCAN single point of a film, in VASP, 8 runs (3 to 7 atoms): 61 to 675 s each on 16 vCPUs (AMD EPYC, Intel Xeon).", "r²SCAN bands of a film, in VASP, 2 runs (3 to 7 atoms): 669 to 6,997 s each on 16 vCPUs (AMD EPYC, Intel Xeon).", "r²SCAN single point of a bulk crystal, in VASP (1 atoms): 42 s on 16 vCPUs (AMD EPYC).", "PBEsol bands of a film, in VASP, 2 runs (3 to 7 atoms): 280 to 2,500 s each on 16 vCPUs (AMD EPYC, Intel Xeon).", "PBEsol single point of a bulk crystal, in VASP (1 atoms): 28 s on 16 vCPUs (Intel Xeon).", "RPBE bands of a film, in VASP, 2 runs (3 to 7 atoms): 329 to 2,478 s each on 16 vCPUs (AMD EPYC).", "RPBE single point of a bulk crystal, in VASP (1 atoms): 20 s on 16 vCPUs (Intel Xeon).", "PBEsol bands with spin–orbit coupling of a film, in VASP, 2 runs (3 to 7 atoms): 910 to 5,969 s each on 16 vCPUs (AMD EPYC).", "r²SCAN relaxation of a molecule, in VASP, 2 runs (2 atoms): 24 to 63 s each on 16 vCPUs (AMD EPYC).", "r²SCAN single point of a molecule, in VASP (2 atoms): 34 s on 16 vCPUs (AMD EPYC).", "PBEsol single point of a film, in VASP, 2 runs (3 to 7 atoms): 22 to 280 s each on 16 vCPUs (AMD EPYC).", "PBEsol relaxation of a molecule, in VASP, 2 runs (2 atoms): 14 to 30 s each on 16 vCPUs (AMD EPYC).", "PBEsol single point of a molecule, in VASP (2 atoms): 14 s on 16 vCPUs (AMD EPYC).", "RPBE single point of a film, in VASP, 2 runs (3 to 7 atoms): 38 to 276 s each on 16 vCPUs (AMD EPYC, Intel Xeon).", "RPBE relaxation of a molecule, in VASP, 2 runs (2 atoms): 17 to 28 s each on 16 vCPUs (AMD EPYC).", "RPBE single point of a molecule, in VASP (2 atoms): 13 s on 16 vCPUs (AMD EPYC)."]}